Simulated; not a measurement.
{"formula": "Sc2Pt5Zn", "space_group": "Pbam", "property": "optical response and colour of a metal", "method": {"name": "r²SCAN", "program": "dft", "known_error": "In our tests on 21 metals, its reflectance near 633 nm missed the measured one by 4 percentage points in the median, but by 19 to 28 in copper, TiN and AuAl₂, and in an earlier test by 38 in VN."}, "notes": ["The spectrum is that of independent particles, without local fields or spin–orbit coupling. The free electrons' damping isn't calculated, but taken as 0.1 eV. The transitions between bands are smeared by 0.1 eV, and their lifetimes, which would smooth peaks and dips, are left out.", "A reflectance is a flat surface's at normal incidence, and the colour is that of its mirror reflection in daylight. They and ε are means over polarisations. The film is free-standing and has that mean ε, and the sunlight is AM1.5G. The sphere is far smaller than the wavelength, and a value for a range is a mean over photon energy.", "The lowest plasmon is taken as the first energy at which ε₁ rises through zero with an ε₂ under 2, or under 5 if that zero is sharp. The strongest peak of energy loss can lie far higher. Over 8 eV ε₁ often grazes zero, so the plasmon can be many eV wide, and another zero could have counted. Its energy hasn't been tested against measurement."], "structure": {"cell": {"a": 5.59, "b": 11.09, "c": 4.035}, "sites": [["Sc", "4g", 0.2133, 0.1343, 0], ["Pt", "2b", 0, 0, 0.5], ["Pt", "4g", 0.2177, 0.3855, 0], ["Pt", "4h", 0.0354, 0.7466, 0.5], ["Zn", "2d", 0, 0.5, 0.5]], "relaxed_in": "r²SCAN", "starting_structure": "a guess, made by putting other elements into another crystal's structure, and relaxing or resizing it with learned potentials"}, "values": {"unscreened_plasma_energy_of_free_electrons_eV": 2.2, "least_unscreened_plasma_energy_over_polarisations_eV": 2.04, "polarisation_of_plasmon_and_onset": "along c", "lowest_plasmon_eV": 11.84, "interband_onset_eV": null, "reflectance_percent": {"450 nm": 63, "550 nm": 63, "633 nm": 62, "650 nm": 62}, "permittivity_at_633_nm": {"ε1": 14, "ε2": 44}, "interband_ε2": {"0.5 eV": 15, "0.75 eV": 13, "1 eV": 21, "1.25 eV": 29, "1.5 eV": 33, "2 eV": 43, "3 eV": 19, "5 eV": 9.1}, "colour_CIELAB": {"L*": 83, "a*": -2, "b*": 0, "C*": 2}, "sunlight_absorbed_by_an_opaque_piece_percent": 41, "daylight_through_a_10_nm_film_percent": 9, "width_of_hyperbolic_range_eV": 0.0, "absorption_of_a_small_sphere_in_water_um2_per_um3": {"400 to 700 nm": 8.8, "700 to 1350 nm": 1.9}, "mean_interband_ε2_from_800_to_2500_nm": 22}, "ground_state": {"method": "r²SCAN", "program": "dft", "energy_above_hull_meV_per_atom": 0, "magnetic_order": "none"}, "notes_on_the_results": {"notes": ["The free electrons' plasma energy is 2.20 eV (2.0 along a, 2.2 along b and 2.3 along c). The plasmon is given for light polarised along c, where the crystal conducts best. That polarisation's ε₁ first rises through zero at 0.39 eV, but with an ε₂ of 19 that is too damped to count as a plasmon. The lowest zero that is sharp, or has little loss, is the plasmon at 11.84 eV.", "Up to 8 eV, the mean ε₂ of the transitions between bands has a local peak of 44 at 1.9 eV. For light polarised along c, the ε₂ of the transitions between bands is already over 1 at 0.3 eV, the lowest energy that is looked at, so no onset is given. A clear window, in which it stays under 1 just above the plasmon, is looked for only where the plasmon lies under 5 eV.", "At 633 nm, depending on the polarisation, it reflects 63% along a, 64% along b and 60% along c, a contrast of 3 points by the unrounded values.", "The absorption of a small sphere of it in water has no strong, clear peak between 0.5 and 5 eV, but rises to 59 μm² per μm³ by 5 eV. The sphere's plasmon needs ε₁ near −3.5 and a small ε₂.", "From 2.27 eV to 2.51 eV, ε₁ is negative for one polarisation and positive for another, and that is the widest of several such stretches. But to count as hyperbolic it has to be larger in size than ε₂ in both, and no such range is 0.05 eV wide. Within that stretch it comes nearest at 2.35 eV, where ε is −0.90 + 48i along a, −7.1 + 42i along b and 5.3 + 33i along c."]}, "run_times": {"this_property": ["r²SCAN single point with independent-particle optics (16 atoms, 240 k-points, 120-point k-mesh for the optics, 272 bands, k·p interpolation between the k-points): 3.9 min on 4 vCPUs (Intel Xeon)."]}}